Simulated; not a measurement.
{"formula": "La6Sb2Se3S", "space_group": "C2/m", "property": "Bader charges", "method": {"name": "r²SCAN+rVV10, with Bader's analysis of the density", "program": "our DFT code", "known_error": "In our tests on over 100 crystals, our DFT code's and VASP's mean charges of an element differed by 0.01 e in the median, and by about 0.3 e at most, in perchlorates, where our DFT code's match a calculation with all the electrons."}, "notes": ["A Bader charge is not an oxidation state: in a salt it's usually smaller, and in an alloy it also counts how the atoms share the space.", "Our own script averages the atoms' charges, and gives any maximum of the density on a bond between two like atoms of a non-metal or metalloid to those atoms.", "Electrons between the atoms, as in an electride, count as an atom's unless the density has a maximum there.", "The values leave out spin–orbit coupling."], "structure": {"cell": {"a": 19.105, "b": 4.391, "c": 8.777, "beta": 103.26}, "sites": [["La", "4i", 0.1602, 0, 0.5718], ["La", "4i", 0.1633, 0, 0.0908], ["La", "4i", 0.4962, 0, 0.7359], ["Sb", "4i", 0.3345, 0, 0.1676], ["Se", "2a", 0, 0, 0], ["Se", "4i", 0.3297, 0, 0.6636], ["S", "2c", 0, 0, 0.5]], "relaxed_in": "r²SCAN+rVV10", "starting_structure": "a calculated one from the Alexandria database"}, "values": {"mean_charges_e": {"La": 1.56, "Sb": -1.67, "Se": -1.48, "S": -1.59}, "mean_basin_volumes_Å3": {"La": 23.8, "Sb": 41.4, "Se": 34.0, "S": 30.5}}, "ground_state": {"method": "r²SCAN+rVV10", "program": "our DFT code", "energy_above_hull_meV_per_atom": 26, "magnetic_order": "none"}, "run_times": {"this_property": ["Our DFT code, r²SCAN+rVV10 single point with Bader charges (12 atoms, 288 k-points): 29 s on 16 vCPUs (AMD EPYC)."]}}